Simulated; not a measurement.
{"formula": "CsScSn2Cl8", "space_group": "P-3", "property": "Bader charges", "method": {"name": "r²SCAN+rVV10, with Bader's analysis of the density", "program": "our DFT code", "known_error": "In our tests on over 100 crystals, our DFT code's and VASP's mean charges of an element differed by 0.01 e in the median, and by about 0.3 e at most, in perchlorates, where our DFT code's match a calculation with all the electrons."}, "notes": ["Sites are numbered by element in the order of the structure's list, and are given only where an element's atoms differ by 0.05 e or more.", "A Bader charge is not an oxidation state: in a salt it's usually smaller, and in an alloy it also counts how the atoms share the space.", "Our own script averages the atoms' charges, and gives any maximum of the density on a bond between two like atoms of a non-metal or metalloid to those atoms.", "The values leave out spin–orbit coupling.", "The remaining notes are on the crystal's structure and ground state.", "The gap of a halide in r²SCAN+rVV10 is typically 25 to 35% too narrow, by our tests."], "values": {"mean_charges_e": {"Cs": 0.89, "Sc": 2.0, "Sn": 1.33, "Cl": -0.69}, "charges_of_unlike_sites_e": {"Cl1": -0.66, "Cl2": -0.71}, "mean_basin_volumes_Å3": {"Cs": 38.8, "Sc": 9.4, "Sn": 23.6, "Cl": 32.0}}, "structure": {"cell": {"a": 6.796, "c": 8.781}, "sites": [["Cs", "1a", 0, 0, 0], ["Sc", "1b", 0, 0, 0.5], ["Sn", "2d", "1/3", "2/3", 0.3445], ["Cl", "2d", "1/3", "2/3", 0.0655], ["Cl", "6g", 0.0842, 0.3292, 0.6655]], "relaxed_in": "r²SCAN+rVV10", "starting_structure": "a calculated one from the Alexandria database"}, "ground_state": {"method": "r²SCAN+rVV10", "program": "our DFT code", "energy_above_hull_meV_per_atom": 41, "magnetic_order": "none"}, "notes_on_the_results": {"notes": ["The remaining notes are on the crystal's structure and ground state.", "The crystal's relaxation began in space group P-1 with 12 atoms in the primitive cell, and ended within 0.03 Å of the higher symmetry of space group P-3."]}, "run_times": {"this_property": ["Our DFT code, r²SCAN+rVV10 single point with Bader charges (12 atoms, 144 k-points): 35 s on 16 vCPUs (Intel Xeon)."]}}